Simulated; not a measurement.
{"material": "amorphous Hf₀.₇Ga₀.₃O₁.₈₅ on monolayer MoS₂", "family": "amorphous insulators on monolayer channels", "design": {"channel": "MoS2", "host": "Hf", "guest": "Ga", "share": 0.3, "nitrogen": 0}, "what": "one periodic stack of amorphous Hf₀.₇Ga₀.₃O₁.₈₅ and monolayer MoS₂, with two interfaces", "formula": "Ga12Hf28Mo12H8O78S24", "method": "A stack is periodic, with one perfect trigonal prismatic sheet of 12 formula units between the two faces of a film of the insulator. The film was melted and quenched alone by the learned potential PET-MAD, with every mass set to 25 u, and four hydrogens on each face, which extra anions balance (two H₂O in an oxide). Restraints kept it within 21 Å, the anions apart, and each hydrogen on an anion near its face. That potential, with D3's dispersion, laid the sheet on the film and set the stack's height. Then r²SCAN+rVV10 relaxed its atoms for up to about eight steps at Γ, and r²SCAN at one other k-point lined up the sheet and the film's middle by the potentials at their atoms. The insulator's edges are medians over 6 cells of the glass alone, which PET-MAD quenched and r²SCAN relaxed. They are from PBE0 with 1/ε∞ of exact exchange, in one snapshot of PET-MAD's zero-point and 300 K vibrations. The sheet is cut from the 2H crystal, as r²SCAN+rVV10 relaxes that. Its edges are the free sheet's in HSE06, each moved as spin–orbit coupling moves r²SCAN's. The code is our DFT code, but for the crystal, the spin–orbit shifts and the glass's ε∞, which are VASP's.", "check_against_measurements": {"summary": "This method failed its check, against 20 barriers for holes by photoemission on MoS₂ and WS₂ of one or more layers. A change of insulator was 1.31 eV off (root mean square), where 0.5 was allowed and predicting no change gives 1.28. The values were 1.0 eV off, and the worst, one each of TiO₂ and ZnO, 2.5 eV. Three changes of channel on silica were 0.95 eV off, against 0.57. Six conduction edges by internal photoemission were from 0.4 eV too low to 1.4 eV too high. These figures are from before hydrogen was tethered to the anions in the melt. The channel's gap, which the barrier for electrons subtracts, is unchecked, as are the density, the permittivity and the bonds.", "properties": {}}, "caveats": ["The barriers rest on the dipoles of the film's faces, which the potential and the assumed amount of hydrogen set, and the standard errors leave that out. The potential feels no long-range field, and nothing keeps a film unpolarised. So a stack's barriers are for the film's middle, between faces whose own can differ by 2 eV. An insulator that is grown on a sheet may meet it quite differently, and its screening of the sheet's gap isn't included.", "A stack has a gap if r²SCAN gives it over 0.3 eV at its one k-point. The others are averaged in, and the mean is unsound if they are the majority.", "By our own rule, a cell is partly crystallised if its cations' strongest Bragg peak is over half a perfect crystal's. Glassy ones have 0.15 to 0.4 of it, and some lie between.", "The hybrid's gaps of these glasses can miss those of real films by about 2 eV either way. Silica's is 9.9 eV against a measured 8.9 (Afanas'ev and Stesmans, 2000).", "The quick quench leaves defects in some films, such as molecules of water, or silicon with under four anions."], "against_photoemission": "This very pair wasn't compared. In the check's HfO₂ on multilayer MoS₂, the barrier for holes is 0.19 eV above the median of 2 series of measurements (whose values span 0.2 eV). This design may miss by another amount.", "this_stack": {"electron_barrier_ev": 1.695, "hole_barrier_ev": 2.184, "r2scan_gap_at_one_k_point_ev": 2.115}, "mean_of_all_stacks": {"electron_barrier_ev": 1.877, "hole_barrier_ev": 2.002, "percent_with_a_gap": 100.0}, "partly_crystallised": false, "strongest_bragg_peak_of_the_cations": 0.227, "closest_pair_across_without_hydrogen": {"atoms": "S–O", "angstrom": 2.87}, "hydrogens_on_no_anion": 0, "oxygens_with_two_or_more_hydrogens": 0, "quench_ps": 14.1, "structure_from_learned_potential": {"lattice_angstrom": [[11.0, 0.0, 0.0], [-5.5, 9.526, 0.0], [0.0, 0.0, 22.757]], "sites_fractional": [["Mo", 0.1385, 0.6404, 0.0736], ["S", 0.8062, 0.3085, 0.0045], ["S", 0.8038, 0.3072, 0.1402], ["Mo", 0.3057, 0.9731, 0.0731], ["S", 0.972, 0.641, 0.0052], ["S", 0.9716, 0.6392, 0.1423], ["Mo", 0.1391, 0.1403, 0.0726], ["S", 0.8016, 0.8036, 0.0082], ["S", 0.8046, 0.807, 0.1431], ["Mo", 0.3058, 0.4743, 0.0736], ["S", 0.971, 0.1388, 0.0044], ["S", 0.9733, 0.1409, 0.1409], ["Mo", 0.4714, 0.8063, 0.0735], ["S", 0.1398, 0.475, 0.005], ["S", 0.1382, 0.474, 0.1416], ["Mo", 0.4718, 0.3069, 0.0726], ["S", 0.1371, 0.9711, 0.0053], ["S", 0.1399, 0.975, 0.1417], ["Mo", 0.6362, 0.6384, 0.075], ["S", 0.3056, 0.3081, 0.0047], ["S", 0.3056, 0.3067, 0.1412], ["Mo", 0.8044, 0.9729, 0.0739], ["S", 0.4727, 0.6405, 0.0055], ["S", 0.4702, 0.6405, 0.1426], ["Mo", 0.6381, 0.14, 0.0722], ["S", 0.3049, 0.8058, 0.0051], ["S", 0.3053, 0.8072, 0.1417], ["Mo", 0.8048, 0.4744, 0.0731], ["S", 0.4715, 0.1402, 0.0041], ["S", 0.4726, 0.1409, 0.1409], ["Mo", 0.971, 0.8055, 0.0745], ["S", 0.6385, 0.475, 0.0051], ["S", 0.6368, 0.4709, 0.1417], ["Mo", 0.9723, 0.3074, 0.0726], ["S", 0.6382, 0.9721, 0.0046], ["S", 0.638, 0.9747, 0.1415], ["O", 0.76, 0.5781, 0.2726], ["Ga", 0.9548, 0.1678, 0.6689], ["O", 0.7385, 0.4789, 0.4455], ["O", 0.4501, 0.7635, 0.7503], ["Hf", 0.681, 0.5024, 0.3512], ["O", 0.5637, 0.0736, 0.7609], ["O", 0.6288, 0.9547, 0.6564], ["Hf", 0.2161, 0.9382, 0.8353], ["O", 0.5609, 0.8459, 0.4696], ["Hf", 0.7323, 0.6636, 0.7353], ["O", 0.3259, 0.8633, 0.3305], ["O", 0.9784, 0.7967, 0.6233], ["Ga", 0.1636, 0.5072, 0.8359], ["O", 0.0659, 0.7475, 0.8574], ["O", 0.9293, 0.0025, 0.6322], ["Hf", 0.084, 0.3026, 0.4398], ["O", 0.9566, 0.7446, 0.7347], ["O", 0.178, 0.1822, 0.4466], ["Ga", 0.8315, 0.828, 0.5932], ["O", 0.514, 0.544, 0.7255], ["O", 0.7835, 0.9377, 0.399], ["O", 0.0185, 0.1841, 0.3592], ["O", 0.6571, 0.7551, 0.8045], ["O", 0.2568, 0.8704, 0.7593], ["Hf", 0.7455, 0.0427, 0.4633], ["O", 0.5548, 0.2917, 0.3736], ["Ga", 0.5611, 0.0545, 0.846], ["O", 0.3005, 0.4286, 0.4216], ["Hf", 0.3949, 0.6183, 0.5007], ["O", 0.6982, 0.7096, 0.6466], ["O", 0.826, 0.9009, 0.7359], ["O", 0.2823, 0.7097, 0.5495], ["O", 0.6959, 0.2119, 0.8787], ["O", 0.0975, 0.1659, 0.7144], ["O", 0.5584, 0.5947, 0.4732], ["O", 0.8265, 0.1687, 0.7236], ["O", 0.3044, 0.6837, 0.4311], ["O", 0.7606, 0.5823, 0.8096], ["O", 0.0296, 0.6478, 0.4225], ["O", 0.2918, 0.5654, 0.6654], ["O", 0.3978, 0.991, 0.5518], ["Hf", 0.889, 0.6921, 0.4686], ["O", 0.6695, 0.3008, 0.5388], ["Hf", 0.4412, 0.8852, 0.3987], ["O", 0.9879, 0.155, 0.8328], ["O", 0.2635, 0.1084, 0.3435], ["Hf", 0.6461, 0.9351, 0.7399], ["O", 0.867, 0.8559, 0.5138], ["Hf", 0.8582, 0.2474, 0.8308], ["O", 0.4814, 0.4734, 0.3473], ["O", 0.5233, 0.7296, 0.5747], ["Ga", 0.9987, 0.5423, 0.3554], ["O", 0.3225, 0.478, 0.5669], ["O", 0.2527, 0.4347, 0.2818], ["O", 0.7652, 0.5079, 0.6921], ["O", 0.4364, 0.2591, 0.4764], ["Ga", 0.047, 0.0224, 0.4925], ["Hf", 0.0273, 0.9461, 0.6978], ["O", 0.5238, 0.436, 0.5977], ["O", 0.917, 0.2634, 0.2569], ["O", 0.5369, 0.2186, 0.6722], ["Ga", 0.6418, 0.7468, 0.4149], ["O", 0.0129, 0.2939, 0.6074], ["O", 0.2497, 0.4127, 0.8037], ["Hf", 0.1786, 0.9067, 0.357], ["Ga", 0.3427, 0.0735, 0.4968], ["O", 0.8148, 0.4123, 0.3479], ["Hf", 0.1562, 0.4998, 0.5938], ["O", 0.0039, 0.41, 0.8747], ["Hf", 0.947, 0.6088, 0.7967], ["O", 0.6165, 0.085, 0.4127], ["Hf", 0.2635, 0.7104, 0.7117], ["O", 0.3383, 0.648, 0.8634], ["O", 0.9753, 0.4966, 0.5531], ["O", 0.4989, 0.4777, 0.8591], ["O", 0.324, 0.14, 0.7727], ["O", 0.2136, 0.0028, 0.6592], ["O", 0.7154, 0.0102, 0.8283], ["O", 0.0724, 0.754, 0.5203], ["O", 0.9535, 0.1304, 0.4914], ["O", 0.1477, 0.4708, 0.4962], ["Ga", 0.0697, 0.3197, 0.2996], ["O", 0.7715, 0.6932, 0.3924], ["Hf", 0.515, 0.9069, 0.5853], ["O", 0.83, 0.3565, 0.6361], ["Hf", 0.4815, 0.5686, 0.6347], ["Hf", 0.3863, 0.057, 0.7102], ["Hf", 0.1949, 0.8641, 0.5913], ["O", 0.3604, 0.8786, 0.6515], ["O", 0.1049, 0.6499, 0.6428], ["Ga", 0.7105, 0.2906, 0.4116], ["O", 0.1202, 0.5811, 0.7707], ["Hf", 0.8338, 0.285, 0.5535], ["O", 0.0484, 0.6995, 0.3084], ["Hf", 0.7216, 0.296, 0.7077], ["Ga", 0.1426, 0.6448, 0.4839], ["O", 0.8384, 0.3883, 0.7812], ["Hf", 0.8629, 0.9388, 0.8279], ["Hf", 0.3655, 0.2761, 0.394], ["O", 0.7914, 0.6005, 0.5491], ["O", 0.5125, 0.7454, 0.359], ["O", 0.7007, 0.0647, 0.5482], ["O", 0.0033, 0.918, 0.3047], ["Hf", 0.34, 0.5508, 0.3516], ["Hf", 0.598, 0.4286, 0.5208], ["O", 0.2224, 0.119, 0.8769], ["O", 0.3095, 0.9543, 0.4323], ["O", 0.0575, 0.9756, 0.793], ["Ga", 0.9565, 0.9929, 0.3676], ["O", 0.8515, 0.2722, 0.4573], ["O", 0.3863, 0.9477, 0.8714], ["O", 0.1813, 0.0226, 0.5404], ["Hf", 0.4595, 0.5914, 0.8053], ["O", 0.027, 0.9068, 0.4212], ["O", 0.1014, 0.453, 0.3652], ["O", 0.8953, 0.857, 0.8961], ["Hf", 0.1816, 0.2027, 0.7968], ["Hf", 0.8941, 0.5744, 0.6191], ["H", 0.9329, 0.3231, 0.2234], ["H", 0.0364, 0.9793, 0.271], ["H", 0.9645, 0.6827, 0.2868], ["H", 0.7376, 0.6359, 0.2482], ["H", 0.931, 0.7927, 0.8984], ["H", 0.2972, 0.1812, 0.9029], ["H", 0.595, 0.4961, 0.8589], ["H", 0.3497, 0.7413, 0.8685]]}, "structure_after_r2scan": {"lattice_angstrom": [[11.0, 0.0, 0.0], [-5.5, 9.526, 0.0], [0.0, 0.0, 22.757]], "sites_fractional": [["Mo", 0.0984, 0.5938, 0.0774], ["S", 0.7659, 0.2613, 0.0094], ["S", 0.7644, 0.2604, 0.1458], ["Mo", 0.2653, 0.9268, 0.0779], ["S", 0.9312, 0.5936, 0.0088], ["S", 0.9323, 0.5934, 0.1464], ["Mo", 0.098, 0.0932, 0.0775], ["S", 0.7618, 0.757, 0.0106], ["S", 0.7649, 0.7607, 0.1469], ["Mo", 0.2651, 0.4273, 0.0786], ["S", 0.9313, 0.0934, 0.0087], ["S", 0.9317, 0.093, 0.1461], ["Mo", 0.4316, 0.7601, 0.0777], ["S", 0.0994, 0.4269, 0.0094], ["S", 0.098, 0.4276, 0.1465], ["Mo", 0.4316, 0.2599, 0.0783], ["S", 0.0985, 0.9261, 0.0093], ["S", 0.0985, 0.9271, 0.1465], ["Mo", 0.5969, 0.5922, 0.0791], ["S", 0.2655, 0.2615, 0.0098], ["S", 0.2641, 0.2593, 0.1468], ["Mo", 0.7646, 0.9268, 0.0777], ["S", 0.4317, 0.5928, 0.0097], ["S", 0.431, 0.5941, 0.1474], ["Mo", 0.5982, 0.0936, 0.0775], ["S", 0.2652, 0.7602, 0.0088], ["S", 0.2649, 0.7599, 0.1464], ["Mo", 0.7649, 0.4274, 0.0779], ["S", 0.4316, 0.0941, 0.009], ["S", 0.4318, 0.0929, 0.1466], ["Mo", 0.9313, 0.7597, 0.0781], ["S", 0.5977, 0.427, 0.0095], ["S", 0.5978, 0.4254, 0.1471], ["Mo", 0.932, 0.2602, 0.0778], ["S", 0.5982, 0.9268, 0.0086], ["S", 0.5982, 0.9272, 0.1462], ["O", 0.7721, 0.5962, 0.2707], ["Ga", 0.9702, 0.1835, 0.6687], ["O", 0.7604, 0.5025, 0.4434], ["O", 0.4631, 0.7747, 0.7471], ["Hf", 0.6933, 0.5217, 0.3495], ["O", 0.5737, 0.0834, 0.7592], ["O", 0.6402, 0.9725, 0.6546], ["Hf", 0.2254, 0.9453, 0.8348], ["O", 0.5777, 0.8615, 0.4657], ["Hf", 0.7407, 0.6718, 0.7345], ["O", 0.3397, 0.8814, 0.3286], ["O", 0.9889, 0.8098, 0.6215], ["Ga", 0.1744, 0.5188, 0.8337], ["O", 0.0763, 0.7544, 0.856], ["O", 0.9403, 0.016, 0.6324], ["Hf", 0.096, 0.3235, 0.4389], ["O", 0.9665, 0.7531, 0.7324], ["O", 0.1922, 0.2059, 0.4496], ["Ga", 0.8429, 0.8422, 0.5922], ["O", 0.5237, 0.5556, 0.7228], ["O", 0.8017, 0.9588, 0.3967], ["O", 0.043, 0.2052, 0.3593], ["O", 0.665, 0.7585, 0.8062], ["O", 0.2666, 0.8789, 0.7582], ["Hf", 0.7605, 0.0603, 0.4612], ["O", 0.5693, 0.3123, 0.3745], ["Ga", 0.5718, 0.0608, 0.8446], ["O", 0.3131, 0.4487, 0.4195], ["Hf", 0.4108, 0.6334, 0.4975], ["O", 0.7096, 0.7226, 0.6455], ["O", 0.8331, 0.907, 0.7362], ["O", 0.3017, 0.7305, 0.5465], ["O", 0.7073, 0.2197, 0.8762], ["O", 0.1071, 0.175, 0.7157], ["O", 0.5741, 0.6093, 0.4701], ["O", 0.8401, 0.1817, 0.7237], ["O", 0.3222, 0.7013, 0.4268], ["O", 0.7727, 0.5936, 0.8082], ["O", 0.0555, 0.6844, 0.4162], ["O", 0.3053, 0.5808, 0.6615], ["O", 0.4116, 0.0092, 0.5522], ["Hf", 0.9057, 0.7136, 0.4676], ["O", 0.6851, 0.3169, 0.5331], ["Hf", 0.4592, 0.9043, 0.3949], ["O", 0.995, 0.1612, 0.8333], ["O", 0.2756, 0.1196, 0.3483], ["Hf", 0.6577, 0.9466, 0.7376], ["O", 0.8808, 0.8743, 0.5128], ["Hf", 0.8689, 0.257, 0.828], ["O", 0.4925, 0.4889, 0.3451], ["O", 0.5397, 0.7451, 0.5719], ["Ga", 0.0117, 0.5627, 0.3528], ["O", 0.3351, 0.494, 0.5628], ["O", 0.2599, 0.4525, 0.2796], ["O", 0.7754, 0.5181, 0.6907], ["O", 0.4479, 0.273, 0.4753], ["Ga", 0.0613, 0.0446, 0.4932], ["Hf", 0.0361, 0.956, 0.6978], ["O", 0.5382, 0.4522, 0.594], ["O", 0.9128, 0.2508, 0.2639], ["O", 0.5431, 0.2338, 0.6731], ["Ga", 0.6583, 0.7672, 0.4118], ["O", 0.0281, 0.3122, 0.608], ["O", 0.2568, 0.4204, 0.8019], ["Hf", 0.1878, 0.9144, 0.358], ["Ga", 0.3562, 0.0876, 0.4959], ["O", 0.8283, 0.4319, 0.3456], ["Hf", 0.1689, 0.518, 0.5904], ["O", 0.0131, 0.422, 0.8711], ["Hf", 0.9581, 0.6178, 0.7949], ["O", 0.6314, 0.1031, 0.4105], ["Hf", 0.2757, 0.723, 0.7096], ["O", 0.349, 0.6595, 0.8606], ["O", 0.9836, 0.5077, 0.5535], ["O", 0.5019, 0.4745, 0.8533], ["O", 0.3293, 0.1449, 0.7735], ["O", 0.2225, 0.0132, 0.6593], ["O", 0.7236, 0.0166, 0.8261], ["O", 0.0857, 0.7658, 0.5189], ["O", 0.9657, 0.1516, 0.4924], ["O", 0.1606, 0.4957, 0.4932], ["Ga", 0.0782, 0.3362, 0.2989], ["O", 0.7871, 0.713, 0.39], ["Hf", 0.526, 0.9203, 0.5834], ["O", 0.8314, 0.3615, 0.6336], ["Hf", 0.4938, 0.5822, 0.6318], ["Hf", 0.3952, 0.0681, 0.7101], ["Hf", 0.2069, 0.8796, 0.5907], ["O", 0.3717, 0.8921, 0.6501], ["O", 0.1171, 0.6646, 0.6408], ["Ga", 0.7263, 0.31, 0.4097], ["O", 0.1313, 0.5901, 0.7674], ["Hf", 0.8462, 0.2976, 0.5521], ["O", 0.0638, 0.7147, 0.3027], ["Hf", 0.7293, 0.3068, 0.7064], ["Ga", 0.1689, 0.6756, 0.4783], ["O", 0.8468, 0.3986, 0.7793], ["Hf", 0.8698, 0.9433, 0.829], ["Hf", 0.3766, 0.2934, 0.394], ["O", 0.8052, 0.6175, 0.5475], ["O", 0.5289, 0.7638, 0.3553], ["O", 0.7095, 0.0776, 0.5453], ["O", 0.0191, 0.9334, 0.3048], ["Hf", 0.3546, 0.5692, 0.3486], ["Hf", 0.6136, 0.4453, 0.5175], ["O", 0.2276, 0.122, 0.8782], ["O", 0.322, 0.9608, 0.4335], ["O", 0.0634, 0.981, 0.7933], ["Ga", 0.9758, 0.0139, 0.3665], ["O", 0.8674, 0.2896, 0.4537], ["O", 0.3964, 0.9527, 0.8692], ["O", 0.1936, 0.036, 0.5394], ["Hf", 0.4688, 0.5995, 0.8034], ["O", 0.0417, 0.9279, 0.422], ["O", 0.112, 0.4714, 0.3637], ["O", 0.8993, 0.8668, 0.8999], ["Hf", 0.189, 0.2103, 0.7987], ["Hf", 0.9047, 0.5868, 0.6179], ["H", 0.8935, 0.3036, 0.2355], ["H", 0.0512, 0.9886, 0.2693], ["H", 0.9796, 0.6991, 0.2816], ["H", 0.7548, 0.6575, 0.2462], ["H", 0.9285, 0.7976, 0.904], ["H", 0.3021, 0.1844, 0.9043], ["H", 0.5975, 0.4919, 0.8551], ["H", 0.3614, 0.7532, 0.8666]]}, "definitions": "The barrier for holes is the channel's valence edge less the insulator's, and that for electrons is the insulator's conduction edge less the channel's. By our own rule, the glass's valence edge passes over one filled level for every 20 anions, which in oxides usually puts it 0.2 to 0.7 eV under the highest, and with nitrogen can put it further. Its conduction edge passes over up to as many empty levels that are spread over fewer than ten atoms.", "run_times": ["r²SCAN and HSE06 on the channel in our DFT code, 2 runs (3 to 12 atoms): 8 to 30 s each on 16 vCPUs (AMD EPYC, Intel Xeon).", "melt, quench and vibrations of the glass with PET-MAD, 6 runs (114 atoms): 1,248 to 3,515 s each on 4 vCPUs (AMD EPYC, Intel Xeon).", "r²SCAN relaxation of the glass in our DFT code, 6 runs (114 atoms): 141 to 385 s each on 16 vCPUs (AMD EPYC).", "levels of the glass in our DFT code, once with HSE06 and twice with dielectric-dependent PBE0, 6 runs (114 atoms): 635 to 1,113 s each on 16 vCPUs (AMD EPYC, Intel Xeon).", "melt and quench of the film with PET-MAD, 16 runs (126 atoms): 1,435 to 2,856 s each on 4 vCPUs (AMD EPYC, Intel Xeon).", "relaxation of the sheet on the film with PET-MAD and D3, 16 runs (162 atoms): 470 to 765 s each on 4 vCPUs (AMD EPYC).", "r²SCAN+rVV10 relaxation of the stack in our DFT code, 16 runs (162 atoms): 79 to 251 s each on 16 vCPUs (AMD EPYC, Intel Xeon)."]}